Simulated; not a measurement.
{"material": "amorphous Hf₁O₁.₂₂N₀.₅₂ on Si₃Ge", "family": "amorphous insulators on silicon, germanium and other cubic channels", "design": {"channel": "Si3Ge", "host": "Hf", "guest": "Hf", "share": 0.5, "nitrogen": 0.3}, "what": "one periodic stack of amorphous Hf₁O₁.₂₂N₀.₅₂ and Si₃Ge(001), with two interfaces", "formula": "Hf42Ge24N26O61Si64", "method": "A stack is periodic, with two abrupt interfaces on Si₃Ge(001), and has no native oxide, interlayer, hydrogen or fixed charge. The insulator has just enough extra anions to take the electrons of the faces' cut bonds. The channel is an unstrained, ordered cell of eight atoms, and not a random alloy. The insulator was melted and quenched between the faces by the learned potential PET-MAD, with every mass set to 25 u, under restraints that keep the channel whole, its back bonds free of anions, the anions apart and the film unpolarised. Then r²SCAN relaxed it for up to about eight steps at one k-point, with the channel's inner planes held, and lined up the two sides by the potentials at their atoms. The insulator's edges are medians over 6 cells of the glass alone, which PET-MAD quenched and r²SCAN relaxed. They are from PBE0 with 1/ε∞ of exact exchange, in one snapshot of PET-MAD's zero-point and 300 K vibrations. The channel's edges are HSE06's at r²SCAN's lattice, with the valence edge raised as spin–orbit coupling raises r²SCAN's. The code is our DFT code, but for the channel's lattice and spin–orbit shift and the glass's ε∞, which are VASP's.", "check_against_measurements": {"summary": "This method failed its check, against internal photoemission from one group on 12 channels and photoemission from seven groups on silicon. Between channels, a change in the insulator's conduction edge over the channel's valence edge was 0.68 eV off (root mean square), where 0.5 was allowed and predicting no change gives 0.70. A change of insulator was 0.69 eV off for electrons, against 0.64, and 0.87 for holes, against 0.92. Without silica, both were about twice as far off as predicting no change. Against internal photoemission, the conduction edges of insulators other than silica lay 0.5 eV too low on silicon, on average, and 0.5 eV too high on germanium. Barriers for holes were 0.7 eV too high on average, and Al₂O₃'s and HfO₂'s on silicon 0.9 to 2.3 eV too high. Nine of the alloy channels weren't compared, SiGe among them. The channel's gap, which the barrier for electrons subtracts, is unchecked, as are the density, the permittivity and the bonds.", "properties": {}}, "caveats": ["The potential feels no long-range field, and it sets where the ions near the interface end up, and so the interface's dipole. Melting eight pairs again in r²SCAN moved their mean barriers by up to 0.7 eV, and the standard errors leave that out.", "A stack has a gap if r²SCAN gives it over 0.3 eV at its one k-point. The others are averaged in, and the mean is unsound if they are the majority.", "By our own rule, a cell is partly crystallised if its cations' strongest Bragg peak is over half a perfect crystal's. Glassy ones have 0.15 to 0.4 of it, and some lie between.", "The hybrid's gaps of these glasses can miss those of real films by about 2 eV either way. Silica's is 9.9 eV against a measured 8.9 (Afanas'ev and Stesmans, 2000)."], "against_photoemission": "This very pair wasn't compared. In the check's HfO₂ on Si, the insulator's conduction edge over the channel's valence edge is 0.65 eV below the median of 3 series of measurements (whose values span 0.1 eV), and the barrier for holes is 1.12 eV above the median of 6 series of measurements (whose values span 0.6 eV). Nitrogen moves the valence edge, and this design may miss by another amount.", "this_stack": {"electron_barrier_ev": 1.109, "hole_barrier_ev": 2.287, "r2scan_gap_at_one_k_point_ev": 0.997}, "mean_of_all_stacks": {"electron_barrier_ev": 1.477, "hole_barrier_ev": 1.916, "percent_with_a_gap": 70.0}, "partly_crystallised": false, "strongest_bragg_peak_of_the_cations": 0.319, "mean_atom_of_the_channel_faces": {"bonds_to_insulator_anions": 2.0, "bonds_to_insulator_cations": 0.125, "bonds_along_the_face": 0.0, "share_with_under_four_bonds": 0.0}, "largest_force_left_ev_angstrom": 0.204, "quench_ps": 13.8, "structure_from_learned_potential": {"lattice_angstrom": [[10.99, 0.0, 0.0], [0.0, 10.99, 0.0], [0.0, 0.0, 30.056]], "sites_fractional": [["Si", 0.9933, 0.9763, 0.4601], ["Si", 0.2944, 0.2921, 0.4663], ["Si", 0.0213, 0.5255, 0.4608], ["Si", 0.2193, 0.7405, 0.4622], ["Si", 0.5126, 0.0222, 0.4566], ["Si", 0.7192, 0.2345, 0.4644], ["Si", 0.4655, 0.5265, 0.4621], ["Si", 0.7818, 0.7714, 0.4534], ["Ge", 0.1311, 0.3745, 0.4187], ["Si", 0.3808, 0.1446, 0.4145], ["Ge", 0.1287, 0.8795, 0.4113], ["Si", 0.3617, 0.642, 0.4112], ["Ge", 0.6166, 0.3912, 0.4201], ["Si", 0.8752, 0.1302, 0.4193], ["Ge", 0.627, 0.8786, 0.4128], ["Si", 0.8828, 0.6248, 0.4111], ["Si", 0.001, 0.2511, 0.3703], ["Ge", 0.258, 0.0097, 0.3676], ["Si", 0.003, 0.7517, 0.3651], ["Ge", 0.2482, 0.5011, 0.3666], ["Si", 0.5062, 0.2591, 0.3674], ["Ge", 0.7557, 0.0066, 0.3669], ["Si", 0.4996, 0.7536, 0.3667], ["Ge", 0.7508, 0.4994, 0.3678], ["Si", 0.1236, 0.1264, 0.32], ["Si", 0.3764, 0.3736, 0.32], ["Si", 0.1236, 0.6264, 0.32], ["Si", 0.3764, 0.8736, 0.32], ["Si", 0.6236, 0.1264, 0.32], ["Si", 0.8764, 0.3736, 0.32], ["Si", 0.6236, 0.6264, 0.32], ["Si", 0.8764, 0.8736, 0.32], ["Si", 0.9986, 0.0014, 0.2752], ["Si", 0.2514, 0.2486, 0.2752], ["Si", 0.9986, 0.5014, 0.2752], ["Si", 0.2514, 0.7486, 0.2752], ["Si", 0.4986, 0.0014, 0.2752], ["Si", 0.7514, 0.2486, 0.2752], ["Si", 0.4986, 0.5014, 0.2752], ["Si", 0.7514, 0.7486, 0.2752], ["Ge", 0.1236, 0.3736, 0.2295], ["Si", 0.3764, 0.1264, 0.2295], ["Ge", 0.1236, 0.8736, 0.2295], ["Si", 0.3764, 0.6264, 0.2295], ["Ge", 0.6236, 0.3736, 0.2295], ["Si", 0.8764, 0.1264, 0.2295], ["Ge", 0.6236, 0.8736, 0.2295], ["Si", 0.8764, 0.6264, 0.2295], ["Si", 0.9986, 0.2486, 0.1828], ["Ge", 0.2514, 0.0014, 0.1828], ["Si", 0.9986, 0.7486, 0.1828], ["Ge", 0.2514, 0.5014, 0.1828], ["Si", 0.4986, 0.2486, 0.1828], ["Ge", 0.7514, 0.0014, 0.1828], ["Si", 0.4986, 0.7486, 0.1828], ["Ge", 0.7514, 0.5014, 0.1828], ["Si", 0.1236, 0.1264, 0.1371], ["Si", 0.3764, 0.3736, 0.1371], ["Si", 0.1236, 0.6264, 0.1371], ["Si", 0.3764, 0.8736, 0.1371], ["Si", 0.6236, 0.1264, 0.1371], ["Si", 0.8764, 0.3736, 0.1371], ["Si", 0.6236, 0.6264, 0.1371], ["Si", 0.8764, 0.8736, 0.1371], ["Si", 0.9979, 0.001, 0.0925], ["Si", 0.2588, 0.2427, 0.0934], ["Si", 0.0022, 0.4985, 0.091], ["Si", 0.257, 0.7455, 0.0909], ["Si", 0.5038, 0.9958, 0.0902], ["Si", 0.7533, 0.2472, 0.0905], ["Si", 0.5026, 0.5001, 0.0908], ["Si", 0.7576, 0.7425, 0.093], ["Ge", 0.1329, 0.366, 0.0486], ["Si", 0.3836, 0.1257, 0.0448], ["Ge", 0.1233, 0.8705, 0.0489], ["Si", 0.3902, 0.631, 0.043], ["Ge", 0.627, 0.3701, 0.044], ["Si", 0.8793, 0.1248, 0.0441], ["Ge", 0.6321, 0.8619, 0.0468], ["Si", 0.8836, 0.6267, 0.0447], ["Si", 0.0285, 0.2286, 0.0015], ["Ge", 0.2326, 0.0137, 0.0024], ["Si", 0.9909, 0.7687, 0.9993], ["Ge", 0.2791, 0.477, 0.0024], ["Si", 0.4879, 0.2628, 0.9965], ["Ge", 0.7748, 0.9702, 0.999], ["Si", 0.5359, 0.7298, 0.9939], ["Ge", 0.7458, 0.5111, 0.9972], ["Hf", 0.9295, 0.8874, 0.7575], ["O", 0.0466, 0.4048, 0.8019], ["Hf", 0.2128, 0.7905, 0.8189], ["N", 0.0368, 0.9741, 0.7039], ["O", 0.017, 0.2199, 0.5537], ["Hf", 0.6078, 0.0402, 0.5483], ["O", 0.3842, 0.1236, 0.6052], ["Hf", 0.9108, 0.3716, 0.9063], ["N", 0.7888, 0.2352, 0.8857], ["O", 0.2886, 0.1609, 0.7955], ["O", 0.1222, 0.1303, 0.9765], ["Hf", 0.9031, 0.3563, 0.5497], ["N", 0.4575, 0.8919, 0.6776], ["O", 0.4178, 0.5782, 0.7155], ["N", 0.6696, 0.0604, 0.6918], ["Hf", 0.6462, 0.8559, 0.8987], ["O", 0.0897, 0.9082, 0.7899], ["N", 0.3831, 0.4088, 0.4878], ["N", 0.8687, 0.3865, 0.6173], ["O", 0.2353, 0.5098, 0.9482], ["N", 0.0561, 0.717, 0.9516], ["N", 0.7728, 0.9897, 0.5375], ["Hf", 0.9834, 0.4646, 0.6713], ["O", 0.996, 0.9953, 0.8854], ["Hf", 0.4286, 0.0644, 0.8224], ["O", 0.6257, 0.6176, 0.9761], ["O", 0.87, 0.6064, 0.6607], ["N", 0.4823, 0.6259, 0.5081], ["Hf", 0.941, 0.3086, 0.7564], ["O", 0.8763, 0.7145, 0.7832], ["Hf", 0.7546, 0.7986, 0.5619], ["Hf", 0.6494, 0.8841, 0.6808], ["Hf", 0.6453, 0.1342, 0.9016], ["O", 0.563, 0.6983, 0.8658], ["O", 0.0505, 0.987, 0.512], ["O", 0.0628, 0.1722, 0.7807], ["Hf", 0.1839, 0.2976, 0.8254], ["O", 0.7424, 0.9982, 0.8651], ["O", 0.9482, 0.8583, 0.5759], ["Hf", 0.7543, 0.1821, 0.6509], ["O", 0.8041, 0.2519, 0.8003], ["N", 0.1687, 0.5187, 0.6746], ["O", 0.6123, 0.7646, 0.7334], ["O", 0.2463, 0.2118, 0.5084], ["Hf", 0.0619, 0.1207, 0.6598], ["Hf", 0.9747, 0.5747, 0.818], ["O", 0.4963, 0.9664, 0.8766], ["N", 0.9006, 0.0674, 0.6302], ["O", 0.5574, 0.0356, 0.7811], ["O", 0.054, 0.7408, 0.8578], ["O", 0.0966, 0.7611, 0.6242], ["O", 0.3531, 0.6226, 0.5887], ["N", 0.148, 0.0324, 0.6021], ["O", 0.7388, 0.7263, 0.5015], ["N", 0.2471, 0.1164, 0.6935], ["Hf", 0.1805, 0.0434, 0.7539], ["O", 0.4688, 0.959, 0.504], ["O", 0.3853, 0.3647, 0.9788], ["N", 0.7887, 0.4741, 0.9409], ["N", 0.8984, 0.8783, 0.9766], ["Hf", 0.7013, 0.5787, 0.8949], ["N", 0.2556, 0.9636, 0.946], ["O", 0.9718, 0.4779, 0.5095], ["Hf", 0.4213, 0.7789, 0.5407], ["O", 0.3536, 0.6784, 0.7885], ["Hf", 0.241, 0.3119, 0.6898], ["Hf", 0.3284, 0.9929, 0.6448], ["O", 0.6379, 0.3371, 0.6638], ["O", 0.7296, 0.6305, 0.5855], ["O", 0.1268, 0.6417, 0.785], ["Hf", 0.1461, 0.6135, 0.907], ["O", 0.7816, 0.4894, 0.8434], ["O", 0.0462, 0.2198, 0.8676], ["O", 0.0455, 0.2915, 0.6991], ["O", 0.6018, 0.2908, 0.7594], ["N", 0.5062, 0.8101, 0.948], ["N", 0.5267, 0.2193, 0.852], ["O", 0.3149, 0.4296, 0.8497], ["N", 0.9092, 0.4878, 0.7354], ["O", 0.1198, 0.6321, 0.4735], ["O", 0.8253, 0.2265, 0.713], ["N", 0.7895, 0.7411, 0.8982], ["O", 0.5747, 0.8612, 0.5695], ["Hf", 0.7215, 0.5017, 0.6289], ["N", 0.5308, 0.2194, 0.9453], ["Hf", 0.5018, 0.2799, 0.6187], ["Hf", 0.4287, 0.7861, 0.7321], ["O", 0.5467, 0.4581, 0.8796], ["Hf", 0.538, 0.4346, 0.7205], ["Hf", 0.1418, 0.8689, 0.5652], ["O", 0.6906, 0.9961, 0.9476], ["Hf", 0.2415, 0.5677, 0.7391], ["N", 0.6325, 0.1637, 0.5975], ["Hf", 0.6966, 0.1279, 0.7533], ["Hf", 0.8857, 0.1137, 0.846], ["Hf", 0.4251, 0.488, 0.5516], ["Hf", 0.1608, 0.0739, 0.902], ["O", 0.8367, 0.0233, 0.7836], ["O", 0.3484, 0.34, 0.5819], ["N", 0.2503, 0.801, 0.5136], ["N", 0.8378, 0.819, 0.7041], ["Hf", 0.2195, 0.2001, 0.5732], ["O", 0.6591, 0.549, 0.6936], ["O", 0.2522, 0.3878, 0.7521], ["O", 0.4165, 0.3409, 0.6786], ["N", 0.2998, 0.7037, 0.8754], ["O", 0.2571, 0.9611, 0.8577], ["O", 0.3277, 0.9146, 0.7738], ["Hf", 0.6457, 0.356, 0.8231], ["Hf", 0.4319, 0.5838, 0.841], ["Hf", 0.2429, 0.672, 0.6418], ["O", 0.1544, 0.2762, 0.6293], ["O", 0.2762, 0.2119, 0.8848], ["Hf", 0.3653, 0.8594, 0.9087], ["O", 0.9786, 0.3088, 0.9614], ["N", 0.0217, 0.5029, 0.8793], ["Hf", 0.4246, 0.3176, 0.899], ["O", 0.2593, 0.7413, 0.7028], ["O", 0.7558, 0.8573, 0.6276], ["O", 0.8918, 0.8687, 0.4629], ["O", 0.6098, 0.1299, 0.4818], ["O", 0.3095, 0.8466, 0.5997], ["Hf", 0.7967, 0.6454, 0.7243], ["Hf", 0.929, 0.0482, 0.5615], ["Hf", 0.9367, 0.8732, 0.6496], ["O", 0.7748, 0.2841, 0.512], ["O", 0.5684, 0.436, 0.5887], ["O", 0.5437, 0.4914, 0.7913], ["Hf", 0.9481, 0.8243, 0.91]]}, "structure_after_r2scan": {"lattice_angstrom": [[10.99, 0.0, 0.0], [0.0, 10.99, 0.0], [0.0, 0.0, 30.056]], "sites_fractional": [["Si", 0.9825, 0.9717, 0.4586], ["Si", 0.2825, 0.2808, 0.4644], ["Si", 0.015, 0.5217, 0.4592], ["Si", 0.2126, 0.7372, 0.4618], ["Si", 0.5054, 0.0251, 0.4533], ["Si", 0.7166, 0.2291, 0.4626], ["Si", 0.457, 0.5156, 0.4613], ["Si", 0.7746, 0.7648, 0.4527], ["Ge", 0.1249, 0.3712, 0.4179], ["Si", 0.375, 0.144, 0.4118], ["Ge", 0.1244, 0.8789, 0.4115], ["Si", 0.3586, 0.64, 0.4118], ["Ge", 0.6148, 0.3888, 0.4201], ["Si", 0.8709, 0.1279, 0.4185], ["Ge", 0.6202, 0.8751, 0.4134], ["Si", 0.878, 0.6224, 0.4102], ["Si", 0.998, 0.2486, 0.3692], ["Ge", 0.2549, 0.0066, 0.3664], ["Si", 0.0008, 0.7497, 0.3649], ["Ge", 0.246, 0.4994, 0.3664], ["Si", 0.5044, 0.2582, 0.3664], ["Ge", 0.7519, 0.0021, 0.3668], ["Si", 0.4964, 0.7503, 0.3663], ["Ge", 0.7484, 0.497, 0.3668], ["Si", 0.1236, 0.1264, 0.32], ["Si", 0.3764, 0.3736, 0.32], ["Si", 0.1236, 0.6264, 0.32], ["Si", 0.3764, 0.8736, 0.32], ["Si", 0.6236, 0.1264, 0.32], ["Si", 0.8764, 0.3736, 0.32], ["Si", 0.6236, 0.6264, 0.32], ["Si", 0.8764, 0.8736, 0.32], ["Si", 0.9986, 0.0014, 0.2752], ["Si", 0.2514, 0.2486, 0.2752], ["Si", 0.9986, 0.5014, 0.2752], ["Si", 0.2514, 0.7486, 0.2752], ["Si", 0.4986, 0.0014, 0.2752], ["Si", 0.7514, 0.2486, 0.2752], ["Si", 0.4986, 0.5014, 0.2752], ["Si", 0.7514, 0.7486, 0.2752], ["Ge", 0.1236, 0.3736, 0.2295], ["Si", 0.3764, 0.1264, 0.2295], ["Ge", 0.1236, 0.8736, 0.2295], ["Si", 0.3764, 0.6264, 0.2295], ["Ge", 0.6236, 0.3736, 0.2295], ["Si", 0.8764, 0.1264, 0.2295], ["Ge", 0.6236, 0.8736, 0.2295], ["Si", 0.8764, 0.6264, 0.2295], ["Si", 0.9986, 0.2486, 0.1828], ["Ge", 0.2514, 0.0014, 0.1828], ["Si", 0.9986, 0.7486, 0.1828], ["Ge", 0.2514, 0.5014, 0.1828], ["Si", 0.4986, 0.2486, 0.1828], ["Ge", 0.7514, 0.0014, 0.1828], ["Si", 0.4986, 0.7486, 0.1828], ["Ge", 0.7514, 0.5014, 0.1828], ["Si", 0.1236, 0.1264, 0.1371], ["Si", 0.3764, 0.3736, 0.1371], ["Si", 0.1236, 0.6264, 0.1371], ["Si", 0.3764, 0.8736, 0.1371], ["Si", 0.6236, 0.1264, 0.1371], ["Si", 0.8764, 0.3736, 0.1371], ["Si", 0.6236, 0.6264, 0.1371], ["Si", 0.8764, 0.8736, 0.1371], ["Si", 0.9969, 0.9996, 0.0919], ["Si", 0.255, 0.2453, 0.0928], ["Si", 0.9999, 0.4991, 0.0909], ["Si", 0.2552, 0.7469, 0.0908], ["Si", 0.5018, 0.9961, 0.0898], ["Si", 0.7523, 0.2474, 0.0904], ["Si", 0.501, 0.501, 0.0907], ["Si", 0.7545, 0.7446, 0.0927], ["Ge", 0.1254, 0.3657, 0.0469], ["Si", 0.3772, 0.1243, 0.0443], ["Ge", 0.1176, 0.8656, 0.0472], ["Si", 0.3851, 0.6302, 0.0421], ["Ge", 0.624, 0.3703, 0.0438], ["Si", 0.8742, 0.1215, 0.0433], ["Ge", 0.627, 0.8608, 0.0449], ["Si", 0.8788, 0.626, 0.0444], ["Si", 0.0188, 0.228, 0.0003], ["Ge", 0.2237, 0.0126, 0.0019], ["Si", 0.9853, 0.7615, 0.9971], ["Ge", 0.2706, 0.4783, 0.0016], ["Si", 0.4825, 0.2632, 0.998], ["Ge", 0.7724, 0.9658, 0.9974], ["Si", 0.5286, 0.7282, 0.9923], ["Ge", 0.7402, 0.5125, 0.9966], ["Hf", 0.9039, 0.8814, 0.7551], ["O", 0.064, 0.3892, 0.7878], ["Hf", 0.191, 0.785, 0.8174], ["N", 0.0082, 0.9624, 0.7017], ["O", 0.0032, 0.2114, 0.5537], ["Hf", 0.5877, 0.0267, 0.5448], ["O", 0.3629, 0.108, 0.6058], ["Hf", 0.8957, 0.3642, 0.904], ["N", 0.7768, 0.229, 0.8839], ["O", 0.2501, 0.1616, 0.7975], ["O", 0.1132, 0.1295, 0.9756], ["Hf", 0.8948, 0.3511, 0.549], ["N", 0.4369, 0.8818, 0.6756], ["O", 0.3988, 0.5899, 0.7106], ["N", 0.6456, 0.049, 0.6926], ["Hf", 0.634, 0.8565, 0.8964], ["O", 0.06, 0.8974, 0.7905], ["N", 0.3736, 0.3965, 0.4848], ["N", 0.8575, 0.382, 0.6165], ["O", 0.2298, 0.5051, 0.9458], ["N", 0.0436, 0.7019, 0.9487], ["N", 0.7523, 0.974, 0.5337], ["Hf", 0.9611, 0.4524, 0.6738], ["O", 0.9832, 0.9881, 0.8833], ["Hf", 0.4003, 0.0842, 0.8269], ["O", 0.6189, 0.6164, 0.9734], ["O", 0.8412, 0.5867, 0.6652], ["N", 0.4653, 0.6126, 0.5083], ["Hf", 0.92, 0.2871, 0.7569], ["O", 0.8571, 0.7038, 0.7817], ["Hf", 0.7324, 0.7846, 0.5611], ["Hf", 0.6278, 0.8741, 0.6797], ["Hf", 0.6305, 0.1327, 0.9016], ["O", 0.5502, 0.7029, 0.8635], ["O", 0.0344, 0.9808, 0.5113], ["O", 0.0045, 0.138, 0.7845], ["Hf", 0.151, 0.3311, 0.8421], ["O", 0.7255, 0.9962, 0.8629], ["O", 0.9263, 0.8519, 0.5742], ["Hf", 0.7312, 0.1638, 0.6502], ["O", 0.7783, 0.2436, 0.7992], ["N", 0.1442, 0.508, 0.6751], ["O", 0.589, 0.7571, 0.7331], ["O", 0.2301, 0.2011, 0.5061], ["Hf", 0.0395, 0.1133, 0.6597], ["Hf", 0.9573, 0.5549, 0.8062], ["O", 0.4806, 0.9748, 0.8771], ["N", 0.8826, 0.0592, 0.6277], ["O", 0.5183, 0.0473, 0.7818], ["O", 0.0381, 0.7256, 0.8575], ["O", 0.0677, 0.7466, 0.623], ["O", 0.3315, 0.6047, 0.5875], ["N", 0.1285, 0.0196, 0.6021], ["O", 0.7378, 0.711, 0.5007], ["N", 0.2215, 0.1049, 0.6955], ["Hf", 0.1564, 0.0384, 0.7587], ["O", 0.4509, 0.972, 0.4998], ["O", 0.3809, 0.366, 0.9791], ["N", 0.7859, 0.4759, 0.94], ["N", 0.8941, 0.8721, 0.9743], ["Hf", 0.6884, 0.5774, 0.8961], ["N", 0.2409, 0.9583, 0.9454], ["O", 0.9658, 0.47, 0.5078], ["Hf", 0.3976, 0.7522, 0.5457], ["O", 0.3325, 0.6715, 0.7877], ["Hf", 0.2275, 0.2986, 0.6895], ["Hf", 0.302, 0.9821, 0.6459], ["O", 0.6233, 0.319, 0.6586], ["O", 0.7007, 0.6225, 0.5892], ["O", 0.1067, 0.6385, 0.7813], ["Hf", 0.1358, 0.6039, 0.9031], ["O", 0.7717, 0.4825, 0.8452], ["O", 0.0269, 0.2152, 0.871], ["O", 0.0292, 0.2813, 0.7001], ["O", 0.58, 0.291, 0.7589], ["N", 0.494, 0.8073, 0.9463], ["N", 0.5088, 0.2279, 0.8537], ["O", 0.3005, 0.4407, 0.856], ["N", 0.8858, 0.4789, 0.7425], ["O", 0.1146, 0.6266, 0.4718], ["O", 0.8066, 0.2157, 0.7114], ["N", 0.7749, 0.7407, 0.8969], ["O", 0.5521, 0.8471, 0.5645], ["Hf", 0.6999, 0.4854, 0.6304], ["N", 0.5265, 0.2231, 0.9464], ["Hf", 0.4858, 0.2647, 0.615], ["Hf", 0.4048, 0.78, 0.7306], ["O", 0.5328, 0.4632, 0.8807], ["Hf", 0.494, 0.427, 0.7231], ["Hf", 0.1194, 0.8594, 0.5649], ["O", 0.6838, 0.9935, 0.9463], ["Hf", 0.2253, 0.563, 0.7367], ["N", 0.6146, 0.1443, 0.5956], ["Hf", 0.667, 0.121, 0.7537], ["Hf", 0.8711, 0.1031, 0.843], ["Hf", 0.4081, 0.4699, 0.5498], ["Hf", 0.1451, 0.0718, 0.9023], ["O", 0.7984, 0.0075, 0.7813], ["O", 0.3317, 0.322, 0.5774], ["N", 0.2379, 0.7952, 0.5144], ["N", 0.8126, 0.8044, 0.7021], ["Hf", 0.2007, 0.1859, 0.5714], ["O", 0.6295, 0.529, 0.6952], ["O", 0.297, 0.3958, 0.7437], ["O", 0.3992, 0.3267, 0.6723], ["N", 0.2837, 0.7059, 0.874], ["O", 0.2415, 0.9637, 0.8571], ["O", 0.2919, 0.9038, 0.7709], ["Hf", 0.6271, 0.3559, 0.8226], ["Hf", 0.4192, 0.5892, 0.8415], ["Hf", 0.2175, 0.6629, 0.6405], ["O", 0.1435, 0.2639, 0.6288], ["O", 0.2649, 0.2147, 0.8891], ["Hf", 0.3529, 0.8603, 0.9077], ["O", 0.966, 0.3042, 0.9593], ["N", 0.0336, 0.4685, 0.8689], ["Hf", 0.4113, 0.3261, 0.9041], ["O", 0.2318, 0.735, 0.7005], ["O", 0.7322, 0.8553, 0.6255], ["O", 0.884, 0.8622, 0.4612], ["O", 0.6068, 0.1273, 0.4778], ["O", 0.283, 0.8284, 0.6026], ["Hf", 0.7626, 0.6356, 0.7258], ["Hf", 0.9044, 0.0389, 0.5587], ["Hf", 0.9134, 0.8658, 0.6487], ["O", 0.7712, 0.2715, 0.5116], ["O", 0.5536, 0.4196, 0.5849], ["O", 0.5229, 0.4916, 0.7915], ["Hf", 0.9373, 0.8161, 0.9078]]}, "definitions": "The barrier for holes is the channel's valence edge less the insulator's, and that for electrons is the insulator's conduction edge less the channel's. By our own rule, the glass's valence edge passes over one filled level for every 20 anions, which in oxides usually puts it 0.2 to 0.7 eV under the highest, and with nitrogen can put it further. Its conduction edge passes over up to as many empty levels that are spread over fewer than ten atoms.", "run_times": ["r²SCAN and HSE06 on the channel's crystal in our DFT code (8 atoms): 120 s on 16 vCPUs (Intel Xeon).", "melt, quench and vibrations of the glass with PET-MAD, 6 runs (104 atoms): 945 to 2,884 s each on 4 vCPUs (AMD EPYC, Intel Xeon).", "r²SCAN relaxation of the glass in our DFT code, 6 runs (104 atoms): 218 to 362 s each on 16 vCPUs (AMD EPYC, Intel Xeon).", "levels of the glass in our DFT code, once with HSE06 and twice with dielectric-dependent PBE0, 6 runs (104 atoms): 527 to 971 s each on 16 vCPUs (AMD EPYC, Intel Xeon).", "melt and quench of the insulator on the channel with PET-MAD, 10 runs (217 atoms): 574 to 1,238 s each on 16 vCPUs (AMD EPYC, Intel Xeon).", "r²SCAN relaxation of the stack in our DFT code, 10 runs (217 atoms): 210 to 657 s each on 16 vCPUs (AMD EPYC, Intel Xeon)."]}